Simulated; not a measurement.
{"formula": "BaSn2Te3", "space_group": "P-3m1", "property": "dielectric response", "method": {"name": "r²SCAN perturbation theory for the field, and r²SCAN+rVV10 finite displacements for the vibrations, at 0 K", "program": "dft", "known_error": "In our tests against measurements, in r²SCAN, electronic permittivities of main-group and closed-shell compounds were typically 4% too high (65 crystals), and static ones over 40 were from 6 to 130% too high, the largest worst (8, mostly measured at room temperature)."}, "notes": ["In our tests on crystals that have gaps under 1.5 eV and no Pb or Bi, the electronic permittivity was up to 40% off.", "The indices and the reflectance, at normal incidence, hold well below the gap and above the vibrations, and the polarisability is by Clausius and Mossotti's relation. A single permittivity is a mean over directions, and the single index and the reflectance follow from the mean electronic permittivity. The principal indices are listed lowest first, and the birefringence is their spread.", "Tensors have x along a and y in the plane of a and b, and a Born tensor is that of the atom at its site's listed position, with a row for each direction of the field. An element's sites are numbered in the structure's order.", "The listed frequencies are harmonic, at Γ and transverse, with each degenerate set given once. Stability away from Γ wasn't calculated.", "The values leave out spin–orbit coupling.", "The remaining notes are on the crystal's structure and ground state.", "Without spin–orbit coupling, a narrow gap in r²SCAN+rVV10 of a compound of Sb, Te, Hg or Tl can be too wide as well as too narrow.", "With spin–orbit coupling a gap in r²SCAN+rVV10 is usually too narrow, so it needn't be nearer the real one than the gap without."], "caution": "Some of these results are doubtful; see the notes after them.", "structure": {"cell": {"a": 4.63, "c": 11.501}, "sites": [["Ba", "1a", 0, 0, 0], ["Sn", "2d", "1/3", "2/3", 0.3456], ["Te", "1b", 0, 0, 0.5], ["Te", "2d", "1/3", "2/3", 0.8107]], "relaxed_in": "r²SCAN+rVV10", "starting_structure": "a calculated one from the Open Quantum Materials Database"}, "values": {"static_permittivity": 201, "electronic_permittivity": 15.0, "ionic_permittivity": 186, "refractive_index": 3.87, "principal_refractive_indices": [3.437, 4.066, 4.066], "birefringence": 0.629, "reflectance_below_the_gap": 0.347, "electronic_polarisability_Å3_per_formula_unit": 42.0, "static_permittivity_tensor": [[288, 0, 0], [0, 288, 0], [0, 0, 28.3]], "electronic_permittivity_tensor": [[16.5, 0, 0], [0, 16.5, 0], [0, 0, 11.8]], "born_charges_e": [{"site": "Ba", "mean": 2.83, "tensor": [[1.96, 0, 0], [0, 1.96, 0], [0, 0, 4.56]]}, {"site": "Sn", "mean": 4.87, "tensor": [[5.8, 0, 0], [0, 5.8, 0], [0, 0, 2.99]]}, {"site": "Te1", "mean": -4.3, "tensor": [[-5.23, 0, 0], [0, -5.23, 0], [0, 0, -2.45]]}, {"site": "Te2", "mean": -4.13, "tensor": [[-4.17, 0, 0], [0, -4.17, 0], [0, 0, -4.05]]}], "infrared_active_frequencies_cm-1": [24, 78, 85, 92, 101, 129], "permittivity_that_each_adds": [171, 8.87, 0.08, 5.39, 0.95, 0.05], "other_optical_frequencies_cm-1": [53, 84, 90, 134], "highest_polar_longitudinal_frequency_cm-1": 144}, "ground_state": {"method": "r²SCAN+rVV10", "program": "dft", "energy_above_hull_meV_per_atom": 62, "magnetic_order": "none"}, "notes_on_the_results": {"notes": ["The least direct gap is only 0.91 eV in r²SCAN+rVV10, whose gaps are usually too narrow, so the electronic permittivity and the figures that grow with it may be too large. In our tests r²SCAN's ε∞ was 7% above measurement in GaAs, but 29% in Cu₂O, whose band edge has d states.", "Of the 186 that the ions add to the mean permittivity, 171 comes from the vibration at 24 cm⁻¹ (kinetic energy 67% Sn, 17% Te and 16% Ba). The polar vibrations' mean frequency, weighted by what each adds and taken over inverse squares, is 25 cm⁻¹.", "The lowest optical vibration's kinetic energy is 67% Sn, 17% Te and 16% Ba, and the highest one's 57% Sn and 43% Te.", "The structure's symmetry forbids piezoelectricity."]}, "run_times": {"this_property": ["r²SCAN+rVV10 finite-difference Γ-point phonons with their ground state, 2 runs (6 atoms): 22 s (144 k-points) and 69 s (540 k-points) on 16 vCPUs (Intel Xeon).", "r²SCAN DFPT permittivity and Born charges with their ground state (6 atoms, 144 k-points, 576-point k-mesh for the density and further k-points of its own for the field's response): 67 s on 16 vCPUs (AMD EPYC).", "Together these used 42 vCPU-minutes."]}}